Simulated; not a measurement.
{"formula": "Ca4SiSb", "space_group": "P4/mmm", "property": "electric field gradients and quadrupole couplings", "method": {"name": "r²SCAN", "program": "dft", "known_error": "In our tests on 74 crystals, 83 quadrupole couplings of various elements lay typically 10% from the measured ones, and within 25% four times in five, though small ones can be far off."}, "notes": ["The gradients are for atoms at rest. Vzz is the tensor's principal value of largest size. A coupling is the size of eQVzz/h, for the isotope's tabulated quadrupole moment Q (Stone, IAEA, INDC(NDS)-0833, 2021).", "Spin–orbit coupling is left out, which can move the gradients at and beside Sb. In our tests it moved some heavy elements' by next to nothing, and Bi's in Bi₂Se₃ by over half."], "caution": "Some of these results are doubtful; see the notes after them.", "values": {"sites": {"Ca": {"Vzz_1e21_V_per_m2": -0.99, "asymmetry": 0.51, "isotope": "43Ca", "quadrupole_coupling_size_MHz": 0.972, "highest_NQR_line_MHz": 0.203}, "Si": {"Vzz_1e21_V_per_m2": 0.33, "asymmetry": 0.0}, "Sb": {"Vzz_1e21_V_per_m2": 0.35, "asymmetry": 0.0, "Vzz_axis": "along c", "isotope": "121Sb", "quadrupole_coupling_size_MHz": 4.61, "highest_NQR_line_MHz": 1.38}}}, "structure": {"cell": {"a": 5.12, "c": 7.312}, "sites": [["Ca", "4i", 0, 0.5, 0.2323], ["Si", "1a", 0, 0, 0], ["Sb", "1d", 0.5, 0.5, 0.5]], "relaxed_in": "r²SCAN", "starting_structure": "a guess, made by putting other elements into a known structure and scaling its cell"}, "ground_state": {"method": "r²SCAN", "program": "dft", "energy_above_hull_meV_per_atom": 22, "magnetic_order": "none"}, "notes_on_the_results": {"notes": ["At Sb, a coarser mesh of k-points changes the gradient by 6%.", "By Löwdin's projections, Sb's p orbital along the axis of Vzz holds 1.43 electrons, and the two across it 1.46 each on average. These counts move charge from anions to cations, so they compare only between sites with like neighbours, and to about 0.03 electron. In our tests an imbalance of under 0.2 electron followed the gradient poorly.", "At Ca and Si, a coarser mesh of k-points may change the gradient by up to a quarter, or by 0.04 × 10²¹ V/m² where it is small."]}, "run_times": {"this_property": ["r²SCAN single point with electric field gradients (6 atoms, 2,048 k-points): 9 s on 16 vCPUs (AMD EPYC).", "r²SCAN single point with electric field gradients (6 atoms, 972 k-points): 14 s on 4 vCPUs (AMD EPYC).", "r²SCAN single point (6 atoms, 490 k-points): 15 s on 4 vCPUs (AMD EPYC).", "Together these used 4.3 vCPU-minutes."]}}